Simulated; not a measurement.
{"material": "amorphous Al₃₉Sn₃₆In₂₅ oxide", "family": "amorphous oxide semiconductors", "design": {"base": "In", "second": "Al", "second_percent": 39, "third": "Sn", "third_percent": 36, "fourth": null, "fourth_percent": 0}, "nominal_atomic_percent": {"Al": 14.55, "In": 9.33, "O": 62.69, "Sn": 13.43}, "method": "One cell of this glass, which learned potentials quenched from the melt and DFT then relaxed. One cell's values scatter about the glass's. Springs kept the hot anions from pairing. So fast a quench leaves more disorder than a real glass has, and the composition may really crystallise or unmix. VASP then calculated the cells in r²SCAN+rVV10 at one k-point, without spin. A cell counts as relaxed if no force is over 0.15 eV/Å. A learned potential proposes how the ions follow a strain or a field, and directions in which it slides are pinned. That can leave one cell's modulus a fifth too high. The moduli are Voigt's averages, an upper bound. Neighbours are counted within 1.32 times the cation's usual distance to its three nearest anions, and their means are over the cations. The mean bond length averages each kind of bond's median. The formation energy is from the elements' crystals and molecules, whose runs had their own cutoff and k-meshes, with no correction. The electrons' responses are plain r²SCAN's. The spectrum is of independent electrons on a finer mesh, with the empty bands raised by HSE06's shift. Tauc's line is fitted where α is 30,000 to 200,000 per cm, and no gap is given where it ends well below the cells' lowest transitions. The index is at 633 nm, from ε∞ in a finite field, with that spectrum's dispersion.", "check_against_measurements": {"summary": "Against measurements on dense films and bulk glasses of oxides and oxynitrides, this method's mean error, and its root-mean-square error in a change, were: density 1% low and 5% (45 cases); Young's modulus 18% low and 21% (29 cases); index 1% high and 3% (34 cases); dielectric constant κ 3% low and 37% (76 cases); Tauc gap 13% low and 23% (31 cases, and 1 with no value). Over amorphous materials of all sorts, they were 1% high and 2% for 50 bond lengths, and 1% high and 13% for 53 coordination numbers. No formation energy or thermal conductivity was compared.", "properties": {"density": {"bar": "met", "least_change_taken_as_resolved": "12%"}, "Young's modulus": {"bar": "missed, with an error in a change of 21% (23% among films), against a bar of 11% and 64% for predicting no change", "least_change_taken_as_resolved": "26%"}, "refractive index": {"bar": "missed, with an error in a change of 4.1% among films, against a bar of 3.5% and 19% for predicting no change", "least_change_taken_as_resolved": "7%"}, "dielectric constant κ": {"bar": "missed, with an error in a change of 37% (45% among films), against a bar of 15% and 90% for predicting no change", "least_change_taken_as_resolved": "57%"}, "mean bond length": {"bar": "missed, with an error in a change of 2.7% among films, against a bar of 2% and 22% for predicting no change", "least_change_taken_as_resolved": "4%"}, "mean coordination number": {"bar": "missed, with an error in a change of 13% (15% among films), against a bar of 10% and 69% for predicting no change", "least_change_taken_as_resolved": "17%"}}}, "atoms_in_the_cell": {"Al": 15, "In": 9, "O": 64, "Sn": 14}, "density_g_per_cm3": 5.615, "youngs_modulus_gpa": 137.995, "mean_coordination": 5.342, "mean_bond_length_angstrom": 1.995, "formation_energy_ev_per_atom": -2.294, "static_dielectric_constant": 13.527, "refractive_index": 1.936, "bulk_modulus_gpa": 131.624, "shear_modulus_gpa": 52.063, "electronic_dielectric_constant": 3.62, "hse06_gap_between_levels_at_gamma_ev": 2.867, "failures": [], "structure_from_the_learned_potential": {"cubic_cell_side_angstrom": 10.691, "positions_angstrom": {"Al": [[2.691, 1.885, 8.359], [4.71, 2.464, 10.444], [0.084, 6.13, 2.955], [1.336, 4.062, 4.468], [7.966, 8.516, 2.255], [2.062, 4.672, 7.389], [6.487, 3.766, 1.421], [5.053, 2.744, 7.424], [3.801, 9.392, 4.442], [5.041, 7.349, 0.862], [10.413, 0.76, 8.694], [5.43, 7.248, 3.416], [7.514, 0.639, 7.694], [10.004, 3.022, 1.594], [1.189, 8.857, 8.058]], "In": [[4.076, 7.121, 8.626], [1.017, 3.26, 10.279], [1.94, 7.358, 5.396], [4.681, 5.511, 5.64], [9.649, 3.16, 6.763], [2.335, 1.295, 2.439], [7.104, 8.719, 9.26], [9.611, 8.271, 5.405], [8.179, 1.083, 0.299]], "O": [[4.715, 3.838, 1.113], [9.068, 1.445, 7.778], [7.965, 6.922, 8.763], [2.434, 5.264, 5.743], [9.938, 10.333, 5.325], [5.645, 6.689, 10.045], [2.327, 5.922, 8.611], [4.953, 9.162, 0.855], [8.344, 4.476, 8.033], [5.588, 3.513, 9.004], [4.114, 0.938, 0.79], [4.499, 1.299, 8.454], [6.439, 2.2, 0.572], [2.705, 0.905, 6.769], [0.698, 8.335, 9.661], [10.323, 4.784, 4.223], [2.154, 9.491, 5.111], [7.671, 0.743, 4.515], [3.199, 7.655, 10.631], [1.56, 10.145, 1.159], [8.854, 6.623, 2.749], [5.368, 5.948, 7.516], [3.556, 10.419, 3.015], [8.946, 1.844, 2.316], [7.243, 0.092, 9.358], [0.992, 2.549, 1.538], [4.315, 6.384, 2.207], [1.76, 5.499, 3.241], [2.531, 10.295, 9.078], [10.291, 5.788, 9.769], [0.334, 7.466, 4.157], [5.51, 9.119, 3.661], [2.718, 3.209, 3.502], [8.594, 8.119, 0.442], [0.356, 7.194, 1.324], [2.779, 8.345, 7.361], [0.727, 0.849, 3.677], [5.222, 3.546, 5.769], [8.164, 3.555, 5.354], [4.828, 10.047, 5.804], [3.231, 3.392, 7.51], [5.389, 1.657, 3.383], [6.501, 7.475, 1.975], [10.106, 4.769, 1.667], [0.289, 4.658, 7.385], [2.087, 4.893, 0.453], [9.584, 2.737, 10.583], [7.399, 4.898, 0.3], [7.09, 3.961, 3.065], [2.972, 2.579, 9.991], [5.112, 8.968, 8.639], [7.979, 8.685, 4.143], [0.892, 2.065, 8.572], [8.724, 6.438, 5.939], [6.432, 1.651, 6.742], [3.973, 7.481, 4.675], [0.42, 10.327, 7.535], [9.627, 9.451, 2.381], [0.714, 2.636, 5.614], [7.563, 9.659, 6.993], [9.889, 10.662, 10.193], [6.308, 6.15, 4.482], [0.172, 7.633, 7.104], [7.325, 10.262, 1.743]], "Sn": [[3.959, 10.193, 7.583], [5.433, 0.086, 2.161], [8.985, 6.095, 0.658], [10.571, 9.153, 0.657], [8.236, 5.292, 4.285], [9.454, 0.377, 3.525], [6.731, 9.791, 5.202], [3.176, 4.669, 2.116], [6.693, 5.205, 8.971], [6.589, 2.507, 4.681], [1.443, 6.573, 10.362], [3.214, 9.803, 0.163], [1.099, 0.5, 5.653], [9.585, 6.094, 7.798]]}}, "structure_relaxed_by_dft": {"cubic_cell_side_angstrom": 10.684, "positions_angstrom": {"Al": [[2.683, 1.88, 8.351], [4.699, 2.465, 10.429], [0.084, 6.14, 2.951], [1.332, 4.068, 4.474], [7.969, 8.507, 2.253], [2.063, 4.664, 7.385], [6.471, 3.758, 1.421], [5.044, 2.734, 7.412], [3.8, 9.385, 4.429], [5.039, 7.34, 0.86], [10.407, 0.755, 8.683], [5.434, 7.249, 3.414], [7.504, 0.632, 7.693], [10.002, 3.028, 1.605], [1.19, 8.851, 8.056]], "In": [[4.073, 7.115, 8.619], [1.008, 3.274, 10.265], [1.936, 7.356, 5.383], [4.673, 5.5, 5.626], [9.643, 3.154, 6.76], [2.341, 1.301, 2.434], [7.103, 8.715, 9.264], [9.595, 8.27, 5.421], [8.18, 1.092, 0.296]], "O": [[4.702, 3.835, 1.112], [9.055, 1.437, 7.774], [7.96, 6.919, 8.764], [2.429, 5.261, 5.741], [9.932, 10.332, 5.327], [5.634, 6.669, 10.036], [2.33, 5.909, 8.612], [4.962, 9.154, 0.842], [8.332, 4.464, 8.027], [5.576, 3.505, 8.996], [4.112, 0.941, 0.777], [4.489, 1.294, 8.455], [6.428, 2.192, 0.574], [2.709, 0.905, 6.759], [0.71, 8.328, 9.659], [10.313, 4.786, 4.22], [2.159, 9.492, 5.108], [7.661, 0.745, 4.507], [3.198, 7.65, 10.634], [1.564, 10.137, 1.159], [8.848, 6.629, 2.747], [5.367, 5.943, 7.501], [3.558, 10.408, 3.001], [8.946, 1.85, 2.327], [7.236, 0.091, 9.357], [0.998, 2.552, 1.532], [4.318, 6.38, 2.211], [1.76, 5.51, 3.246], [2.525, 10.281, 9.067], [10.284, 5.789, 9.77], [0.322, 7.471, 4.163], [5.509, 9.112, 3.654], [2.719, 3.215, 3.508], [8.597, 8.113, 0.441], [0.371, 7.196, 1.333], [2.773, 8.334, 7.356], [0.732, 0.848, 3.669], [5.22, 3.539, 5.761], [8.161, 3.545, 5.348], [4.825, 10.022, 5.8], [3.231, 3.382, 7.492], [5.38, 1.654, 3.377], [6.501, 7.469, 1.968], [10.099, 4.774, 1.672], [0.292, 4.653, 7.391], [2.085, 4.895, 0.461], [9.575, 2.745, 10.586], [7.382, 4.887, 0.3], [7.078, 3.958, 3.061], [2.958, 2.581, 9.98], [5.117, 8.958, 8.628], [7.976, 8.682, 4.137], [0.884, 2.067, 8.558], [8.718, 6.426, 5.943], [6.413, 1.63, 6.737], [3.97, 7.476, 4.666], [0.425, 10.318, 7.525], [9.624, 9.453, 2.377], [0.714, 2.641, 5.601], [7.559, 9.644, 6.992], [9.89, 10.654, 10.183], [6.308, 6.148, 4.483], [0.163, 7.63, 7.116], [7.329, 10.256, 1.738]], "Sn": [[3.958, 10.182, 7.576], [5.438, 0.091, 2.147], [8.966, 6.085, 0.66], [10.569, 9.144, 0.66], [8.229, 5.291, 4.285], [9.45, 0.376, 3.525], [6.727, 9.785, 5.197], [3.171, 4.671, 2.122], [6.683, 5.196, 8.96], [6.584, 2.506, 4.67], [1.445, 6.569, 10.363], [3.217, 9.796, 0.16], [1.1, 0.503, 5.643], [9.576, 6.087, 7.801]]}}, "run_times": ["melt and quench on the learned potential PET-MAD-S 1.6 (with VASP's single points, to correct its pressure), 6 runs (99 to 102 atoms): 2,372 to 5,598 s each on 16 vCPUs (AMD EPYC, Intel Xeon).", "r²SCAN+rVV10 relaxation in VASP, 6 runs (99 to 102 atoms): 382 to 778 s each on 16 vCPUs (AMD EPYC).", "r²SCAN response to a field in VASP, 4 runs (99 to 102 atoms): 1,986 to 3,472 s each on 16 vCPUs (AMD EPYC, Intel Xeon).", "r²SCAN+rVV10 force constants in VASP, 4 runs (99 to 102 atoms): 699 to 1,186 s each on 16 vCPUs (AMD EPYC).", "r²SCAN+rVV10 elastic constants in VASP, 6 runs (99 to 102 atoms): 990 to 1,863 s each on 16 vCPUs (AMD EPYC, Intel Xeon).", "HSE06 levels in VASP, 4 runs (99 to 102 atoms): 213 to 315 s each on 16 vCPUs (AMD EPYC, Intel Xeon).", "r²SCAN optical spectrum in VASP, 4 runs (99 to 102 atoms): 1,104 to 2,077 s each on 16 vCPUs (AMD EPYC, Intel Xeon)."]}